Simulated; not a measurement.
{"formula": "V5Ga2Ge", "space_group": "I4/mcm", "property": "relaxed structure and formation energy", "method": {"name": "r²SCAN", "program": "dft", "known_error": "On magnetic metals in our tests, it missed measured formation enthalpies by 0.08 eV per atom and volumes by 2% on average. Its competing phases and elements may have used any of our builds. Put on one zero, their energies agreed within 0.13 meV per atom in nine of ten, but about one magnetic run in fifty ended in another state."}, "notes": ["A learned potential took the relaxation's first steps, and DFT finished it. No distortion of lower symmetry was looked for, except any that an order of spins or orbitals brings, so the crystal may be unstable against one.", "The hull is built from a list of measured and predicted phases of these elements, in the same method. Most of those were relaxed by a learned potential and then loosely by DFT, which in a few left the potential's cell as it was.", "In our tests the cohesive energies of 22 transition metals missed by 0.4 eV per atom on average, and a compound carries its elements' errors in proportion.", "The states at the Fermi level are averaged over about 0.1 eV.", "A label such as V1 counts that element's sites, in the structure's order.", "The formation energy is relative to bcc V, α-Ga and diamond Ge.", "Our list of phases has no other structure of this formula, so none was compared.", "r²SCAN's large moments on V made several metals' volumes over 5% too large in our tests."], "caution": "Some of these results are doubtful; see the notes after them.", "structure": {"cell": {"a": 6.439, "c": 10.899}, "sites": [["V", "4c", 0, 0, 0], ["V", "16l", 0.1621, 0.6621, 0.1603], ["Ga", "8h", 0.3645, 0.8645, 0], ["Ge", "4a", 0, 0, 0.25]], "relaxed_in": "r²SCAN", "before_relaxation": {"source": "a calculated one from the Alexandria database", "space_group": "I4/mcm", "cell": {"a": 6.385, "c": 11.036}, "sites": [["V", "4c", 0, 0, 0], ["V", "16l", 0.1627, 0.6627, 0.1588], ["Ga", "8h", 0.3636, 0.8636, 0], ["Ge", "4a", 0, 0, 0.25]]}}, "values": {"formation_energy_eV_per_atom": -0.298, "energy_above_hull_meV_per_atom": 48, "cohesive_energy_eV_per_atom": 4.41, "band_gap_eV": 0.0, "states_at_fermi_level_per_eV_per_atom": 0.33, "unenhanced_sommerfeld_coefficient_mJ_per_K2_per_mol_of_atoms": 0.77, "density_g_per_cm3": 6.86, "volume_Å3_per_atom": 14.12, "magnetic_order": "antiferromagnetic", "kind_of_order_is_decided_in_this_method": true, "net_moment_μB_per_formula_unit": 0.0, "dimensions_of_bonding": 3, "is_polar": false, "nearest_neighbours_Å": {"Ga–Ga": 2.47, "V–Ga": 2.5, "V–V": 2.53, "V–Ge": 2.6}, "neighbours": {"V1": "4 Ga at 2.50 Å, 2 Ge at 2.72 Å and 8 V at 2.98 Å", "V2": "6 V (1 at 2.53 and 5 at 2.86 to 2.98 Å), 3 Ga (1 at 2.54 and 2 at 2.60 Å) and 2 Ge at 2.60 Å", "Ga": "1 Ga at 2.47 Å and 8 V (2 at 2.50, 2 at 2.54 and 4 at 2.60 Å)", "Ge": "10 V (8 at 2.60 and 2 at 2.72 Å)"}, "shortest_distances_of_other_pairs_Å": {"Ga–Ge": 3.7}, "lowest_mixture_of_other_formulas": [{"formula": "V5GaGe2", "space_group": "I4/mcm", "share_of_atoms": 0.5, "formation_energy_eV_per_atom": -0.401, "structure_is_by_analogy": true}, {"formula": "V3Ga", "space_group": "Fm-3m", "share_of_atoms": 0.25, "formation_energy_eV_per_atom": -0.278, "structure_is_from": "our own calculations"}, {"formula": "VGa", "space_group": "P4/mmm", "share_of_atoms": 0.25, "formation_energy_eV_per_atom": -0.301, "structure_is_by_analogy": true}], "energy_above_that_mixture_meV_per_atom": 48}, "notes_on_the_results": {"notes": ["Only some starts reach its moments, and DFT often gives such a metal moments that the real one lacks, so this one's may not be real."]}, "run_times": {"relaxation_and_ground_state": ["The learned potential PET-OMat, first guess at the structure, which DFT may not use (16 atoms): 10 s on 4 vCPUs (Intel Xeon).", "r²SCAN single point, 9 runs (16 atoms): from 12 s (6×6×6 k-mesh, light settings) to 51 s (200 k-points, spin-polarised, light settings) on 4 vCPUs, summing to 4.0 min.", "r²SCAN single point, 11 runs (spin-polarised): from 7 s (16 atoms, 200 k-points, light settings) to 95 s (32 atoms, 108 k-points, light settings) on 16 vCPUs (AMD EPYC), summing to 5.0 min.", "r²SCAN relaxation, 4 runs (6 steps): from 10 s (16 atoms, 200 k-points) to 25 s (32 atoms, 100 k-points, spin-polarised) on 16 vCPUs (AMD EPYC), summing to 78 s.", "r²SCAN single point with band energies (32 atoms, 192 k-points, bands at 78 k-points, spin-polarised): 39 s on 16 vCPUs (AMD EPYC).", "Together these used 2.1 vCPU-hours."]}}